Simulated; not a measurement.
{"formula": "Li2HfTiPt2Ga2", "space_group": "P-4m2", "property": "relaxed structure and formation energy", "method": {"name": "r²SCAN", "program": "dft", "known_error": "On alloys and other crystals with few anions or none in our tests, it missed measured formation enthalpies by 0.05 eV per atom and volumes by 1.5% on average. Its competing phases and elements may have used any of our builds. Put on one zero, their energies agreed within 0.13 meV per atom in nine of ten, but about one magnetic run in fifty ended in another state."}, "notes": ["A learned potential took the relaxation's first steps, and DFT finished it. No distortion of lower symmetry was looked for, except any that an order of spins or orbitals brings, so the crystal may be unstable against one.", "The values with spin–orbit coupling rest on a further run, with no atom moved. All the others leave it out.", "The hull is built from a list of measured and predicted phases of these elements, in the same method. Most of those were relaxed by a learned potential and then loosely by DFT, which in a few left the potential's cell as it was.", "In our tests the cohesive energies of 22 transition metals missed by 0.4 eV per atom on average, and a compound carries its elements' errors in proportion.", "A label such as Ga1 counts that element's sites, in the structure's order.", "Our list of phases has no other structure of this formula, so none was compared.", "In an intermetallic compound, boride, carbide or silicide of a transition metal, the gap in r²SCAN can be too wide as well as too narrow."], "values": {"formation_energy_eV_per_atom": -0.876, "energy_above_hull_meV_per_atom": 4, "cohesive_energy_eV_per_atom": 4.78, "band_gap_eV": 1.38, "gap_is_direct": false, "least_direct_gap_eV": 1.65, "density_g_per_cm3": 10.79, "volume_Å3_per_atom": 14.8, "magnetic_order": "none", "formation_energy_with_spin_orbit_eV_per_atom": -0.877, "band_gap_with_spin_orbit_eV": 1.35, "least_direct_gap_with_spin_orbit_eV": 1.55, "dimensions_of_bonding": 3, "is_polar": false, "nearest_neighbours_Å": {"Li–Ga": 2.62, "Li–Ti": 2.62, "Pt–Ga": 2.65, "Ti–Pt": 2.65, "Hf–Pt": 2.71}, "neighbours": {"Li": "2 Ti at 2.62 Å, 4 Ga (2 at 2.62 and 2 at 2.74 Å), 2 Hf at 2.74 Å and 5 Pt (1 at 2.95 and 4 at 3.09 Å)", "Hf": "4 Pt at 2.71 Å, 4 Li at 2.74 Å and 6 Ga (4 at 3.09 and 2 at 3.10 Å)", "Ti": "4 Li at 2.62 Å, 4 Pt at 2.65 Å and 6 Ga (4 at 3.09 and 2 at 3.10 Å)", "Pt": "2 Ti at 2.65 Å, 4 Ga (2 at 2.65 and 2 at 2.71 Å), 2 Hf at 2.71 Å and 5 Li (1 at 2.95 and 4 at 3.09 Å)", "Ga1": "4 Pt at 2.71 Å, 4 Li at 2.74 Å, 4 Hf at 3.09 Å and 2 Ti at 3.10 Å", "Ga2": "4 Li at 2.62 Å, 4 Pt at 2.65 Å, 4 Ti at 3.09 Å and 2 Hf at 3.10 Å"}, "lowest_mixture_of_other_formulas": [{"formula": "LiHfPtGa", "space_group": "F-43m", "share_of_atoms": 0.5, "formation_energy_eV_per_atom": -0.891, "structure_is_from": "Alexandria"}, {"formula": "LiTiPtGa", "space_group": "F-43m", "share_of_atoms": 0.5, "formation_energy_eV_per_atom": -0.868, "structure_is_from": "OQMD"}], "energy_above_that_mixture_meV_per_atom": 4}, "structure": {"cell": {"a": 4.37, "c": 6.203}, "sites": [["Li", "2g", 0, 0.5, 0.2658], ["Hf", "1a", 0, 0, 0], ["Ti", "1c", 0.5, 0.5, 0.5], ["Pt", "2g", 0, 0.5, 0.7421], ["Ga", "1b", 0.5, 0.5, 0], ["Ga", "1d", 0, 0, 0.5]], "relaxed_in": "r²SCAN", "before_relaxation": {"source": "a calculated one from the Open Quantum Materials Database", "space_group": "P-4m2", "cell": {"a": 4.385, "c": 6.224}, "sites": [["Li", "2g", 0, 0.5, 0.2667], ["Hf", "1a", 0, 0, 0], ["Ti", "1c", 0.5, 0.5, 0.5], ["Pt", "2g", 0, 0.5, 0.7421], ["Ga", "1b", 0.5, 0.5, 0], ["Ga", "1d", 0, 0, 0.5]]}}, "notes_on_the_results": {"notes": ["The formation energy is relative to bcc Li, hcp Hf, ω-Ti (lower in r²SCAN than its usual form), fcc Pt and α-Ga.", "No moments survive from a start with parallel spins.", "The band gap is indirect, from a point near k = (0.33, 0, 0) to M. The least direct gap lies at a point near k = (0.29, 0, 0). Here k is in the reciprocal axes of the conventional cell."]}, "run_times": {"relaxation_and_ground_state": ["The learned potential PET-MAD, first guess at the structure, which DFT may not use (8 atoms): 16 s on 4 vCPUs (AMD EPYC).", "r²SCAN single point, 3 runs (8 atoms): from 10 s (64 k-points) to 21 s (288 k-points) on 4 vCPUs (Intel Xeon), summing to 49 s.", "r²SCAN relaxation (8 atoms, 72 k-points, 5 steps): 12 s on 4 vCPUs (Intel Xeon).", "r²SCAN single point with band energies, 4 runs (8 atoms, 72 k-points): from 9 s (bands at 15 k-points) to 17 s (bands at 79 k-points) on 4 vCPUs (Intel Xeon), summing to 47 s.", "r²SCAN+SOC single point with band energies (8 atoms, 64 k-points, bands at 12 k-points): 32 s on 4 vCPUs (Intel Xeon).", "Together these used 10 vCPU-minutes."]}}